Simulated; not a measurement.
{"formula": "CsK2LaBr6", "space_group": "R3", "property": "band gap", "method": {"name": "HSE06, without phonons or spin–orbit coupling, but for the values that name the coupling", "program": "dft"}, "notes": ["HSE06's band edges were sought on its k-mesh, at points where the ground state's bands lie at or near their edges, and where its own levels pointed to a narrower gap. So a place that symmetry doesn't fix is usually taken from those bands, and is only rough.", "The change that spin–orbit coupling makes to the gap is from HSE06 made self-consistent with it.", "Coordinates of k are in the reciprocal axes of the conventional cell."], "structure": {"cell": {"a": 8.214, "c": 21.288}, "sites": [["Cs", "3a", 0, 0, 0], ["K", "3a", 0, 0, 0.2069], ["K", "3a", 0, 0, 0.7278], ["La", "3a", 0, 0, 0.524], ["Br", "9b", 0.0396, 0.3473, 0.1187], ["Br", "9b", 0.0871, 0.7157, 0.2806]], "relaxed_in": "r²SCAN+rVV10", "starting_structure": "a calculated one from the Alexandria database"}, "values": {"band_gap_eV": 5.81, "gap_type": "indirect", "valence_top_at": "near k = (0, 0.4, 0.6)", "conduction_bottom_at": "Γ", "least_direct_gap_eV": 5.86, "least_direct_gap_at": "Γ", "band_gap_with_spin_orbit_eV": 5.71, "gap_type_with_spin_orbit": "indirect, but nearly direct", "valence_top_with_spin_orbit_at": "near k = (0.04, 0.37, 0.67)", "least_direct_gap_with_spin_orbit_eV": 5.73}, "ground_state": {"method": "r²SCAN+rVV10", "program": "dft", "energy_above_hull_meV_per_atom": 72, "band_gap_eV": 4.55, "magnetic_order": "none"}, "notes_on_the_results": {"on_the_method": {"known_error": "In our tests on ten ionic halides to which it gave 4 to 6 eV, HSE06 was 1.1 to 2.6 eV narrower than the measured band gap."}}, "run_times": {"this_property": ["HSE06 single point with band energies (10 atoms, 16 k-points, bands at 3 k-points): 25 s on 16 vCPUs (Intel Xeon).", "r²SCAN+SOC single point with band energies (10 atoms, 16 k-points, with a search for the band edges over many further k-points): 11 s on 16 vCPUs (Intel Xeon).", "HSE06+SOC single point with band energies (10 atoms, 16 k-points, bands at 3 k-points): 4.4 min on 16 vCPUs (Intel Xeon).", "r²SCAN single point, 2 runs (10 atoms): 7 s (3×3×3 k-mesh) and 19 s (98 k-points) on 4 vCPUs (Intel Xeon).", "r²SCAN single point with band energies, 2 runs (10 atoms, 3×3×3 k-mesh): 27 s (bands at 38 k-points) and 31 s (bands at 45 k-points) on 4 vCPUs (Intel Xeon).", "Together these used 86 vCPU-minutes."]}}